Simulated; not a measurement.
{"formula": "CaYAuTe3", "space_group": "Pnma", "property": "effective masses", "method": {"name": "r²SCAN+rVV10 without spin–orbit coupling or phonons, as the bare bands' conductivity masses, averaged over each edge's carriers at 300 K", "program": "The DFT code and BoltzTraP2 26.3.1", "known_error": "In our tests against HSE06 with spin–orbit coupling, r²SCAN's mean masses were 8% off for the electrons of 12 semiconductors and 13% off for the holes of nine, which were mostly too light."}, "notes": ["A carrier's mass is the harmonic mean over directions.", "The distance to the next band is the least at one k-point, among the states within 0.1 eV of the edge.", "Spin–orbit coupling on its heavy atoms can change the masses markedly.", "Coordinates of k are in the reciprocal axes of the conventional cell.", "The remaining notes are on the crystal's structure and ground state.", "Without spin–orbit coupling, a narrow gap in r²SCAN+rVV10 of a compound of Sb, Te, Hg or Tl can be too wide as well as too narrow.", "With spin–orbit coupling a gap in r²SCAN+rVV10 is usually too narrow, so it needn't be nearer the real one than the gap without."], "caution": "The crystal's structure or ground state is in some doubt; see the notes after the results.", "structure": {"cell": {"a": 14.134, "b": 4.25, "c": 11.637}, "sites": [["Ca", "4c", 0.2117, 0.25, 0.0571], ["Y", "4c", 0.0056, 0.25, 0.3249], ["Au", "4c", 0.496, 0.25, 0.5882], ["Te", "4c", 0.1169, 0.25, 0.5566], ["Te", "4c", 0.3514, 0.25, 0.7491], ["Te", "4c", 0.3719, 0.25, 0.3781]], "relaxed_in": "r²SCAN+rVV10", "starting_structure": "a calculated one from the Open Quantum Materials Database"}, "values": {"electron_mass_mₑ": 0.53, "electron_masses_by_direction_mₑ": {"along b": 0.29, "along a": 0.77, "along c": 1.1}, "electron_density_of_states_mass_mₑ": 0.95, "effective_density_of_conduction_states_at_300_K_per_cm3": 2.3e+19, "conduction_bottom_at": "near k = (0, 0, 0.44)", "distance_to_the_next_conduction_band_eV": 0.0, "hole_mass_mₑ": 0.49, "hole_masses_by_direction_mₑ": {"along b": 0.2, "along c": 1.4, "along a": 2.6}, "hole_density_of_states_mass_mₑ": 0.81, "effective_density_of_valence_states_at_300_K_per_cm3": 1.8e+19, "valence_top_at": "Γ", "distance_to_the_next_valence_band_eV": 0.0}, "ground_state": {"method": "r²SCAN+rVV10", "program": "dft", "energy_above_hull_meV_per_atom": 28, "magnetic_order": "none"}, "notes_on_the_results": {"notes": ["The remaining notes are on the crystal's structure and ground state.", "The ground state's band edges weren't searched for again with spin–orbit coupling, so its gap with that may be too wide."]}, "run_times": {"this_property": ["r²SCAN+rVV10 single point with band energies, 7 runs (24 atoms, 40 k-points): from 13 s (bands at 24 k-points) to 2.3 min (bands at 320 k-points) on 16 vCPUs, summing to 7.5 min.", "BoltzTraP2, band interpolation and Boltzmann transport (24 atoms, 8 bands, 587 irreducible k-points): 9 s on 4 vCPUs (AMD EPYC).", "Together these used 2.0 vCPU-hours."]}}